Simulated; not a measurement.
{"formula": "ZrIrBi", "space_group": "F-43m", "property": "electronic permittivity and Born charges", "method": {"name": "HSE06 perturbation theory, with the ions held, on the structure from r²SCAN", "program": "dft", "known_error": "In our tests of HSE06 on 19 crystals without moments, the electronic permittivity was typically 2% from the measured one, and at worst 35% too low."}, "notes": ["The indices and the reflectance, at normal incidence, hold well below the gap and above the vibrations, and the polarisability is by Clausius and Mossotti's relation.", "The structure's stability wasn't tested in HSE06.", "The values leave out spin–orbit coupling.", "The remaining notes are on the crystal's structure and ground state.", "Without spin–orbit coupling, the gap in r²SCAN of a compound of Pb, Bi or Po can be far wider than the real one, as it is in PbTe and Bi₂Te₃.", "With spin–orbit coupling a gap in r²SCAN is usually too narrow, so it needn't be nearer the real one than the gap without."], "caution": "Some of these results are doubtful; see the notes after them.", "structure": {"cell": {"a": 6.443}, "sites": [["Zr", "4a", 0, 0, 0], ["Ir", "4c", 0.25, 0.25, 0.25], ["Bi", "4b", 0.5, 0.5, 0.5]], "relaxed_in": "r²SCAN", "starting_structure": "a calculated one, made by putting other elements into a structure from the Materials Project or the Crystallography Open Database and relaxing it with the learned potential PET-OMat"}, "values": {"electronic_permittivity": 16.4, "refractive_index": 4.05, "principal_refractive_indices": [4.054, 4.054, 4.054], "birefringence": 0.0, "reflectance_below_the_gap": 0.365, "electronic_polarisability_Å3_per_formula_unit": 13.4, "electronic_permittivity_tensor": [[16.4, 0, 0], [0, 16.4, 0], [0, 0, 16.4]], "born_charges_e": [{"site": "Zr", "mean": 2.96}, {"site": "Ir", "mean": -5.03}, {"site": "Bi", "mean": 2.07}]}, "ground_state": {"method": "r²SCAN", "program": "dft", "energy_above_hull_meV_per_atom": 0, "magnetic_order": "none"}, "notes_on_the_results": {"notes": ["Where the gap without exact exchange is narrow or closed, as it is here, HSE06's electronic permittivity can be far off. In our test on PbS, as HSE06 relaxed it, it was 24% too low."]}, "run_times": {"this_property": ["HSE06 single point (3 atoms, 5×5×5 k-mesh): 8 s on 16 vCPUs (AMD EPYC).", "HSE06 DFPT permittivity and Born charges with their ground state (3 atoms, 5×5×5 k-mesh, 8×8×8 non-uniform k-mesh for the field's response in a reduced basis, 3×3×3 k-mesh for the exact exchange in that response): 62 s on 16 vCPUs (AMD EPYC).", "Together these used 19 vCPU-minutes."]}}